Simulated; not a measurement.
{"series": "A molecule breaks one of a surface atom's bonds (the etchant: NH₃; the proton's relay: none; the atom's end groups: F; the atom's bonds to the solid: 3; the kind of bond: one to the solid)", "what_changes": "the surface and its site", "about": "These values are gathered from the members' own records, and the series may have further members that aren't given here. A pair of members is compared in the methods that have both. The methods disagree on it if two put it in opposite orders, each by more than any stated margin, and it's otherwise too close to tell if one is within that margin. Signs are counted likewise. A percentage is null where the mean size is within the margin. Agreement between methods doesn't show that they're right.", "quantities": [{"quantity": "the barrier from the lowest earlier minimum on the surface to the saddle, in eV", "methods_and_checks": ["Plane-wave PAW DFT on slabs in VASP 6.6.1, with no zero-point terms. A learned potential proposed the structures, r²SCAN+rVV10 converged them, and any other method is a single point on those. Where 17 saddles from the same search were set against experiments, mostly for small molecules on silicon and metals, r²SCAN+rVV10's energy from the gas was off by 0.38 eV on average (70% of their mean size), and too low in 16. Against seven measured activation energies of eliminations from silanes, halodisilanes and germanes in the gas, r²SCAN+rVV10 with zero-point terms was off by 0.18 eV on average (8%), and missed our mark on the changes between like reactions (0.28 eV off, or about 100% of their mean size). On those molecules ωB97M-V (7%) and CCSD(T) (5%) met our marks. The highest step of one atom's removal didn't predict the measured activation energies of eight whole etches of Si and SiO₂, and missed our mark. Three of those, all by halogens or their atoms, had a stage for which no path to a stable product was found, and the other five were off by 0.8 eV on average (about 80%). These checks, and any counts of repeated searches, are from calculations in our DFT code, another code. The quickest 26 of 28 steps that were searched afresh in both codes had the same sort of outcome, though in one a search found only a part of the path. Their r²SCAN+rVV10 barriers and other energies differed by a mean 0.018 eV (under 2%), and by at most 0.05 eV but for two reaction energies (0.13 and 0.28 eV), whose searches probably found different products. The other 2 weren't compared. RPBE has no dispersion term, so can put a state that dispersion binds, as it does a large adsorbed molecule, far too high. The methods' agreement is therefore also counted without it. A value “on a cluster” is a hybrid's on the slab, corrected to the named method on a cluster that is cut from it, and so isn't independent of that hybrid's."], "members": [{"member": "amorphous SiO₂ with 4.1 OH per nm²; site 1; (*O)₃SiF; bond to *O (a back bond)", "note": "Its own record lists a doubt. It counts from a form of the surface 0.20 eV below the prepared one.", "r²SCAN+rVV10": 1.09, "CCSD(T) on a cluster": 1.18, "HSE06-D3(BJ)": 1.08, "rev-vdW-DF2": 1.04, "RPBE": 1.05, "ωB97M-V on a cluster": 1.07}, {"member": "α-cristobalite SiO₂(101) with 4.9 single silanols per nm²; site 1; (*O)₃SiF; bond to *O (a back bond)", "note": "Its own record lists a doubt.", "r²SCAN+rVV10": 1.78, "CCSD(T) on a cluster": 2.0, "HSE06-D3(BJ)": 1.83, "rev-vdW-DF2": 1.69, "RPBE": 1.92, "ωB97M-V on a cluster": 1.88}, {"member": "β-Si₃N₄(0001) with 6.0 NH₂ and 6.0 NH per nm²; site 1; (*N)₂(*NH)SiF; bond to *NH (a back bond)", "note": "Its own record lists a doubt. The bond may stay as a dative one, so this is an addition across it.", "r²SCAN+rVV10": 2.25, "CCSD(T) on a cluster": 2.49, "HSE06-D3(BJ)": 2.3, "rev-vdW-DF2": 2.17, "RPBE": 2.71, "ωB97M-V on a cluster": 2.42}], "agreement": {"margin": 0.03, "all methods but CCSD(T) on a cluster and RPBE and ωB97M-V on a cluster": {"on_each_member's_sign": {"agree": 3, "disagree": 0}, "on_each_pair's_order": {"agree": 3, "disagree": 0}}, "all methods": {"on_each_member's_sign": {"agree": 3, "disagree": 0}, "on_each_pair's_order": {"agree": 3, "disagree": 0}}, "HSE06-D3(BJ) against r²SCAN+rVV10": {"on_each_member's_sign": {"agree": 3, "disagree": 0}, "on_each_pair's_order": {"agree": 3, "disagree": 0}, "mean_difference": 0.03, "mean_absolute_difference_as_percent_of_the_mean_size": 2.1, "mean_absolute_difference_in_changes_between_members_as_percent_of_their_mean_size": 5.2}, "rev-vdW-DF2 against r²SCAN+rVV10": {"on_each_member's_sign": {"agree": 3, "disagree": 0}, "on_each_pair's_order": {"agree": 3, "disagree": 0}, "mean_difference": -0.0733, "mean_absolute_difference_as_percent_of_the_mean_size": 4.3, "mean_absolute_difference_in_changes_between_members_as_percent_of_their_mean_size": 3.4}, "CCSD(T) on a cluster against r²SCAN+rVV10": {"on_each_member's_sign": {"agree": 3, "disagree": 0}, "on_each_pair's_order": {"agree": 3, "disagree": 0}, "mean_difference": 0.183, "mean_absolute_difference_as_percent_of_the_mean_size": 10.7, "mean_absolute_difference_in_changes_between_members_as_percent_of_their_mean_size": 12.9}, "RPBE against r²SCAN+rVV10": {"on_each_member's_sign": {"agree": 3, "disagree": 0}, "on_each_pair's_order": {"agree": 3, "disagree": 0}, "mean_difference": 0.187, "mean_absolute_difference_as_percent_of_the_mean_size": 12.5, "mean_absolute_difference_in_changes_between_members_as_percent_of_their_mean_size": 43.1}, "ωB97M-V on a cluster against r²SCAN+rVV10": {"on_each_member's_sign": {"agree": 3, "disagree": 0}, "on_each_pair's_order": {"agree": 3, "disagree": 0}, "mean_difference": 0.0833, "mean_absolute_difference_as_percent_of_the_mean_size": 5.7, "mean_absolute_difference_in_changes_between_members_as_percent_of_their_mean_size": 16.4}}}, {"quantity": "the largest rise on the whole way from the reactants to the products, any desorption included, in eV", "methods_and_checks": ["Plane-wave PAW DFT on slabs in VASP 6.6.1, with no zero-point terms. A learned potential proposed the structures, r²SCAN+rVV10 converged them, and any other method is a single point on those. Where 17 saddles from the same search were set against experiments, mostly for small molecules on silicon and metals, r²SCAN+rVV10's energy from the gas was off by 0.38 eV on average (70% of their mean size), and too low in 16. Against seven measured activation energies of eliminations from silanes, halodisilanes and germanes in the gas, r²SCAN+rVV10 with zero-point terms was off by 0.18 eV on average (8%), and missed our mark on the changes between like reactions (0.28 eV off, or about 100% of their mean size). On those molecules ωB97M-V (7%) and CCSD(T) (5%) met our marks. The highest step of one atom's removal didn't predict the measured activation energies of eight whole etches of Si and SiO₂, and missed our mark. Three of those, all by halogens or their atoms, had a stage for which no path to a stable product was found, and the other five were off by 0.8 eV on average (about 80%). These checks, and any counts of repeated searches, are from calculations in our DFT code, another code. The quickest 26 of 28 steps that were searched afresh in both codes had the same sort of outcome, though in one a search found only a part of the path. Their r²SCAN+rVV10 barriers and other energies differed by a mean 0.018 eV (under 2%), and by at most 0.05 eV but for two reaction energies (0.13 and 0.28 eV), whose searches probably found different products. The other 2 weren't compared. RPBE has no dispersion term, so can put a state that dispersion binds, as it does a large adsorbed molecule, far too high. The methods' agreement is therefore also counted without it. A value “on a cluster” is a hybrid's on the slab, corrected to the named method on a cluster that is cut from it, and so isn't independent of that hybrid's."], "members": [{"member": "amorphous SiO₂ with 4.1 OH per nm²; site 1; (*O)₃SiF; bond to *O (a back bond)", "note": "Its own record lists a doubt. It counts from a form of the surface 0.20 eV below the prepared one.", "r²SCAN+rVV10": 1.09, "CCSD(T) on a cluster": 1.18, "HSE06-D3(BJ)": 1.08, "rev-vdW-DF2": 1.04, "RPBE": 1.05, "ωB97M-V on a cluster": 1.07}, {"member": "α-cristobalite SiO₂(101) with 4.9 single silanols per nm²; site 1; (*O)₃SiF; bond to *O (a back bond)", "note": "Its own record lists a doubt.", "r²SCAN+rVV10": 1.78, "CCSD(T) on a cluster": 2.0, "HSE06-D3(BJ)": 1.83, "rev-vdW-DF2": 1.69, "RPBE": 1.92, "ωB97M-V on a cluster": 1.88}, {"member": "β-Si₃N₄(0001) with 6.0 NH₂ and 6.0 NH per nm²; site 1; (*N)₂(*NH)SiF; bond to *NH (a back bond)", "note": "Its own record lists a doubt. The bond may stay as a dative one, so this is an addition across it.", "r²SCAN+rVV10": 2.25, "CCSD(T) on a cluster": 2.49, "HSE06-D3(BJ)": 2.3, "rev-vdW-DF2": 2.17, "RPBE": 2.71, "ωB97M-V on a cluster": 2.42}], "agreement": {"margin": 0.03, "all methods but CCSD(T) on a cluster and RPBE and ωB97M-V on a cluster": {"on_each_member's_sign": {"agree": 3, "disagree": 0}, "on_each_pair's_order": {"agree": 3, "disagree": 0}}, "all methods": {"on_each_member's_sign": {"agree": 3, "disagree": 0}, "on_each_pair's_order": {"agree": 3, "disagree": 0}}, "HSE06-D3(BJ) against r²SCAN+rVV10": {"on_each_member's_sign": {"agree": 3, "disagree": 0}, "on_each_pair's_order": {"agree": 3, "disagree": 0}, "mean_difference": 0.03, "mean_absolute_difference_as_percent_of_the_mean_size": 2.1, "mean_absolute_difference_in_changes_between_members_as_percent_of_their_mean_size": 5.2}, "rev-vdW-DF2 against r²SCAN+rVV10": {"on_each_member's_sign": {"agree": 3, "disagree": 0}, "on_each_pair's_order": {"agree": 3, "disagree": 0}, "mean_difference": -0.0733, "mean_absolute_difference_as_percent_of_the_mean_size": 4.3, "mean_absolute_difference_in_changes_between_members_as_percent_of_their_mean_size": 3.4}, "CCSD(T) on a cluster against r²SCAN+rVV10": {"on_each_member's_sign": {"agree": 3, "disagree": 0}, "on_each_pair's_order": {"agree": 3, "disagree": 0}, "mean_difference": 0.183, "mean_absolute_difference_as_percent_of_the_mean_size": 10.7, "mean_absolute_difference_in_changes_between_members_as_percent_of_their_mean_size": 12.9}, "RPBE against r²SCAN+rVV10": {"on_each_member's_sign": {"agree": 3, "disagree": 0}, "on_each_pair's_order": {"agree": 3, "disagree": 0}, "mean_difference": 0.187, "mean_absolute_difference_as_percent_of_the_mean_size": 12.5, "mean_absolute_difference_in_changes_between_members_as_percent_of_their_mean_size": 43.1}, "ωB97M-V on a cluster against r²SCAN+rVV10": {"on_each_member's_sign": {"agree": 3, "disagree": 0}, "on_each_pair's_order": {"agree": 3, "disagree": 0}, "mean_difference": 0.0833, "mean_absolute_difference_as_percent_of_the_mean_size": 5.7, "mean_absolute_difference_in_changes_between_members_as_percent_of_their_mean_size": 16.4}}}, {"quantity": "the saddle's energy from the gas, in eV", "methods_and_checks": ["Plane-wave PAW DFT on slabs in VASP 6.6.1, with no zero-point terms. A learned potential proposed the structures, r²SCAN+rVV10 converged them, and any other method is a single point on those. Where 17 saddles from the same search were set against experiments, mostly for small molecules on silicon and metals, r²SCAN+rVV10's energy from the gas was off by 0.38 eV on average (70% of their mean size), and too low in 16. Against seven measured activation energies of eliminations from silanes, halodisilanes and germanes in the gas, r²SCAN+rVV10 with zero-point terms was off by 0.18 eV on average (8%), and missed our mark on the changes between like reactions (0.28 eV off, or about 100% of their mean size). On those molecules ωB97M-V (7%) and CCSD(T) (5%) met our marks. The highest step of one atom's removal didn't predict the measured activation energies of eight whole etches of Si and SiO₂, and missed our mark. Three of those, all by halogens or their atoms, had a stage for which no path to a stable product was found, and the other five were off by 0.8 eV on average (about 80%). These checks, and any counts of repeated searches, are from calculations in our DFT code, another code. The quickest 26 of 28 steps that were searched afresh in both codes had the same sort of outcome, though in one a search found only a part of the path. Their r²SCAN+rVV10 barriers and other energies differed by a mean 0.018 eV (under 2%), and by at most 0.05 eV but for two reaction energies (0.13 and 0.28 eV), whose searches probably found different products. The other 2 weren't compared. RPBE has no dispersion term, so can put a state that dispersion binds, as it does a large adsorbed molecule, far too high. The methods' agreement is therefore also counted without it. A value “on a cluster” is a hybrid's on the slab, corrected to the named method on a cluster that is cut from it, and so isn't independent of that hybrid's."], "members": [{"member": "amorphous SiO₂ with 4.1 OH per nm²; site 1; (*O)₃SiF; bond to *O (a back bond)", "note": "Its own record lists a doubt. It counts from a form of the surface 0.20 eV below the prepared one.", "r²SCAN+rVV10": 0.39, "CCSD(T) on a cluster": 0.52, "HSE06-D3(BJ)": 0.41, "rev-vdW-DF2": 0.34, "RPBE": 0.74, "ωB97M-V on a cluster": 0.41}, {"member": "α-cristobalite SiO₂(101) with 4.9 single silanols per nm²; site 1; (*O)₃SiF; bond to *O (a back bond)", "note": "Its own record lists a doubt.", "r²SCAN+rVV10": 0.97, "CCSD(T) on a cluster": 1.22, "HSE06-D3(BJ)": 1.04, "rev-vdW-DF2": 0.9, "RPBE": 1.45, "ωB97M-V on a cluster": 1.1}, {"member": "β-Si₃N₄(0001) with 6.0 NH₂ and 6.0 NH per nm²; site 1; (*N)₂(*NH)SiF; bond to *NH (a back bond)", "note": "Its own record lists a doubt. The bond may stay as a dative one, so this is an addition across it.", "r²SCAN+rVV10": 1.91, "CCSD(T) on a cluster": 2.17, "HSE06-D3(BJ)": 1.97, "rev-vdW-DF2": 1.86, "RPBE": 2.63, "ωB97M-V on a cluster": 2.1}], "agreement": {"margin": 0.03, "all methods but CCSD(T) on a cluster and RPBE and ωB97M-V on a cluster": {"on_each_member's_sign": {"agree": 3, "disagree": 0}, "on_each_pair's_order": {"agree": 3, "disagree": 0}}, "all methods": {"on_each_member's_sign": {"agree": 3, "disagree": 0}, "on_each_pair's_order": {"agree": 3, "disagree": 0}}, "HSE06-D3(BJ) against r²SCAN+rVV10": {"on_each_member's_sign": {"agree": 3, "disagree": 0}, "on_each_pair's_order": {"agree": 3, "disagree": 0}, "mean_difference": 0.05, "mean_absolute_difference_as_percent_of_the_mean_size": 4.6, "mean_absolute_difference_in_changes_between_members_as_percent_of_their_mean_size": 3.3}, "rev-vdW-DF2 against r²SCAN+rVV10": {"on_each_member's_sign": {"agree": 3, "disagree": 0}, "on_each_pair's_order": {"agree": 3, "disagree": 0}, "mean_difference": -0.0567, "mean_absolute_difference_as_percent_of_the_mean_size": 5.2, "mean_absolute_difference_in_changes_between_members_as_percent_of_their_mean_size": 1.3}, "CCSD(T) on a cluster against r²SCAN+rVV10": {"on_each_member's_sign": {"agree": 3, "disagree": 0}, "on_each_pair's_order": {"agree": 3, "disagree": 0}, "mean_difference": 0.213, "mean_absolute_difference_as_percent_of_the_mean_size": 19.6, "mean_absolute_difference_in_changes_between_members_as_percent_of_their_mean_size": 8.6}, "RPBE against r²SCAN+rVV10": {"on_each_member's_sign": {"agree": 3, "disagree": 0}, "on_each_pair's_order": {"agree": 3, "disagree": 0}, "mean_difference": 0.517, "mean_absolute_difference_as_percent_of_the_mean_size": 47.4, "mean_absolute_difference_in_changes_between_members_as_percent_of_their_mean_size": 24.3}, "ωB97M-V on a cluster against r²SCAN+rVV10": {"on_each_member's_sign": {"agree": 3, "disagree": 0}, "on_each_pair's_order": {"agree": 3, "disagree": 0}, "mean_difference": 0.113, "mean_absolute_difference_as_percent_of_the_mean_size": 10.4, "mean_absolute_difference_in_changes_between_members_as_percent_of_their_mean_size": 11.2}}}, {"quantity": "the adsorption energy, in eV", "methods_and_checks": ["Plane-wave PAW DFT on slabs in VASP 6.6.1, with no zero-point terms. A learned potential proposed the structures, r²SCAN+rVV10 converged them, and any other method is a single point on those. Where 17 saddles from the same search were set against experiments, mostly for small molecules on silicon and metals, r²SCAN+rVV10's energy from the gas was off by 0.38 eV on average (70% of their mean size), and too low in 16. Against seven measured activation energies of eliminations from silanes, halodisilanes and germanes in the gas, r²SCAN+rVV10 with zero-point terms was off by 0.18 eV on average (8%), and missed our mark on the changes between like reactions (0.28 eV off, or about 100% of their mean size). On those molecules ωB97M-V (7%) and CCSD(T) (5%) met our marks. The highest step of one atom's removal didn't predict the measured activation energies of eight whole etches of Si and SiO₂, and missed our mark. Three of those, all by halogens or their atoms, had a stage for which no path to a stable product was found, and the other five were off by 0.8 eV on average (about 80%). These checks, and any counts of repeated searches, are from calculations in our DFT code, another code. The quickest 26 of 28 steps that were searched afresh in both codes had the same sort of outcome, though in one a search found only a part of the path. Their r²SCAN+rVV10 barriers and other energies differed by a mean 0.018 eV (under 2%), and by at most 0.05 eV but for two reaction energies (0.13 and 0.28 eV), whose searches probably found different products. The other 2 weren't compared. RPBE has no dispersion term, so can put a state that dispersion binds, as it does a large adsorbed molecule, far too high. The methods' agreement is therefore also counted without it. A value “on a cluster” is a hybrid's on the slab, corrected to the named method on a cluster that is cut from it, and so isn't independent of that hybrid's."], "members": [{"member": "amorphous SiO₂ with 4.1 OH per nm²; site 1; (*O)₃SiF; bond to *O (a back bond)", "note": "Its own record lists a doubt. It counts from a form of the surface 0.20 eV below the prepared one.", "r²SCAN+rVV10": -0.7, "CCSD(T) on a cluster": -0.65, "HSE06-D3(BJ)": -0.67, "rev-vdW-DF2": -0.7, "RPBE": -0.31, "ωB97M-V on a cluster": -0.66}, {"member": "α-cristobalite SiO₂(101) with 4.9 single silanols per nm²; site 1; (*O)₃SiF; bond to *O (a back bond)", "note": "Its own record lists a doubt.", "r²SCAN+rVV10": -0.81, "CCSD(T) on a cluster": -0.78, "HSE06-D3(BJ)": -0.79, "rev-vdW-DF2": -0.79, "RPBE": -0.47, "ωB97M-V on a cluster": -0.78}, {"member": "β-Si₃N₄(0001) with 6.0 NH₂ and 6.0 NH per nm²; site 1; (*N)₂(*NH)SiF; bond to *NH (a back bond)", "note": "Its own record lists a doubt. The bond may stay as a dative one, so this is an addition across it.", "r²SCAN+rVV10": -0.34, "CCSD(T) on a cluster": -0.32, "HSE06-D3(BJ)": -0.33, "rev-vdW-DF2": -0.31, "RPBE": -0.08, "ωB97M-V on a cluster": -0.33}], "agreement": {"margin": 0.03, "all methods but CCSD(T) on a cluster and RPBE and ωB97M-V on a cluster": {"on_each_member's_sign": {"agree": 3, "disagree": 0}, "on_each_pair's_order": {"agree": 3, "disagree": 0}}, "all methods": {"on_each_member's_sign": {"agree": 3, "disagree": 0}, "on_each_pair's_order": {"agree": 3, "disagree": 0}}, "HSE06-D3(BJ) against r²SCAN+rVV10": {"on_each_member's_sign": {"agree": 3, "disagree": 0}, "on_each_pair's_order": {"agree": 3, "disagree": 0}, "mean_difference": 0.02, "mean_absolute_difference_as_percent_of_the_mean_size": 3.2, "mean_absolute_difference_in_changes_between_members_as_percent_of_their_mean_size": 4.3}, "rev-vdW-DF2 against r²SCAN+rVV10": {"on_each_member's_sign": {"agree": 3, "disagree": 0}, "on_each_pair's_order": {"agree": 3, "disagree": 0}, "mean_difference": 0.0167, "mean_absolute_difference_as_percent_of_the_mean_size": 2.7, "mean_absolute_difference_in_changes_between_members_as_percent_of_their_mean_size": 6.4}, "CCSD(T) on a cluster against r²SCAN+rVV10": {"on_each_member's_sign": {"agree": 3, "disagree": 0}, "on_each_pair's_order": {"agree": 3, "disagree": 0}, "mean_difference": 0.0333, "mean_absolute_difference_as_percent_of_the_mean_size": 5.4, "mean_absolute_difference_in_changes_between_members_as_percent_of_their_mean_size": 6.4}, "RPBE against r²SCAN+rVV10": {"on_each_member's_sign": {"agree": 3, "disagree": 0}, "on_each_pair's_order": {"agree": 3, "disagree": 0}, "mean_difference": 0.33, "mean_absolute_difference_as_percent_of_the_mean_size": 53.5, "mean_absolute_difference_in_changes_between_members_as_percent_of_their_mean_size": 27.7}, "ωB97M-V on a cluster against r²SCAN+rVV10": {"on_each_member's_sign": {"agree": 3, "disagree": 0}, "on_each_pair's_order": {"agree": 3, "disagree": 0}, "mean_difference": 0.0267, "mean_absolute_difference_as_percent_of_the_mean_size": 4.3, "mean_absolute_difference_in_changes_between_members_as_percent_of_their_mean_size": 6.4}}}, {"quantity": "the reaction energy, in eV", "methods_and_checks": ["Plane-wave PAW DFT on slabs in VASP 6.6.1, with no zero-point terms. A learned potential proposed the structures, r²SCAN+rVV10 converged them, and any other method is a single point on those. Where 17 saddles from the same search were set against experiments, mostly for small molecules on silicon and metals, r²SCAN+rVV10's energy from the gas was off by 0.38 eV on average (70% of their mean size), and too low in 16. Against seven measured activation energies of eliminations from silanes, halodisilanes and germanes in the gas, r²SCAN+rVV10 with zero-point terms was off by 0.18 eV on average (8%), and missed our mark on the changes between like reactions (0.28 eV off, or about 100% of their mean size). On those molecules ωB97M-V (7%) and CCSD(T) (5%) met our marks. The highest step of one atom's removal didn't predict the measured activation energies of eight whole etches of Si and SiO₂, and missed our mark. Three of those, all by halogens or their atoms, had a stage for which no path to a stable product was found, and the other five were off by 0.8 eV on average (about 80%). These checks, and any counts of repeated searches, are from calculations in our DFT code, another code. The quickest 26 of 28 steps that were searched afresh in both codes had the same sort of outcome, though in one a search found only a part of the path. Their r²SCAN+rVV10 barriers and other energies differed by a mean 0.018 eV (under 2%), and by at most 0.05 eV but for two reaction energies (0.13 and 0.28 eV), whose searches probably found different products. The other 2 weren't compared. RPBE has no dispersion term, so can put a state that dispersion binds, as it does a large adsorbed molecule, far too high. The methods' agreement is therefore also counted without it. A value “on a cluster” is a hybrid's on the slab, corrected to the named method on a cluster that is cut from it, and so isn't independent of that hybrid's."], "members": [{"member": "amorphous SiO₂ with 4.1 OH per nm²; site 1; (*O)₃SiF; bond to *O (a back bond)", "note": "Its own record lists a doubt. It counts from a form of the surface 0.20 eV below the prepared one. It's to the lowest product found. The path's own is -0.68 eV in r²SCAN+rVV10.", "r²SCAN+rVV10": -0.74, "HSE06-D3(BJ)": -0.81, "rev-vdW-DF2": -0.76, "RPBE": -0.56}, {"member": "α-cristobalite SiO₂(101) with 4.9 single silanols per nm²; site 1; (*O)₃SiF; bond to *O (a back bond)", "note": "Its own record lists a doubt. It's to the lowest product found. The path's own is +0.25 eV in r²SCAN+rVV10.", "r²SCAN+rVV10": 0.16, "HSE06-D3(BJ)": 0.22, "rev-vdW-DF2": 0.16, "RPBE": 0.69}, {"member": "β-Si₃N₄(0001) with 6.0 NH₂ and 6.0 NH per nm²; site 1; (*N)₂(*NH)SiF; bond to *NH (a back bond)", "note": "Its own record lists a doubt. The bond may stay as a dative one, so this is an addition across it.", "r²SCAN+rVV10": 1.29, "CCSD(T) on a cluster": 1.39, "HSE06-D3(BJ)": 1.35, "rev-vdW-DF2": 1.3, "RPBE": 2.01, "ωB97M-V on a cluster": 1.36}], "agreement": {"margin": 0.03, "all methods but RPBE and CCSD(T) on a cluster and ωB97M-V on a cluster": {"on_each_member's_sign": {"agree": 3, "disagree": 0}, "on_each_pair's_order": {"agree": 3, "disagree": 0}}, "all methods": {"on_each_member's_sign": {"agree": 3, "disagree": 0}, "on_each_pair's_order": {"agree": 3, "disagree": 0}}, "HSE06-D3(BJ) against r²SCAN+rVV10": {"on_each_member's_sign": {"agree": 3, "disagree": 0}, "on_each_pair's_order": {"agree": 3, "disagree": 0}, "mean_difference": 0.0167, "mean_absolute_difference_as_percent_of_the_mean_size": 8.7, "mean_absolute_difference_in_changes_between_members_as_percent_of_their_mean_size": 6.4}, "rev-vdW-DF2 against r²SCAN+rVV10": {"on_each_member's_sign": {"agree": 3, "disagree": 0}, "on_each_pair's_order": {"agree": 3, "disagree": 0}, "mean_difference": -0.00333, "mean_absolute_difference_as_percent_of_the_mean_size": 1.4, "mean_absolute_difference_in_changes_between_members_as_percent_of_their_mean_size": 1.5}, "RPBE against r²SCAN+rVV10": {"on_each_member's_sign": {"agree": 3, "disagree": 0}, "on_each_pair's_order": {"agree": 3, "disagree": 0}, "mean_difference": 0.477, "mean_absolute_difference_as_percent_of_the_mean_size": 65.3, "mean_absolute_difference_in_changes_between_members_as_percent_of_their_mean_size": 26.6}}}]}